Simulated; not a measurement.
{"material": "amorphous La₀.₅Ta₀.₅O₁.₂₂N₀.₅₂ on GaN", "family": "amorphous insulators on GaN and silicon carbide", "design": {"channel": "GaN", "host": "Ta", "guest": "La", "share": 0.5, "nitrogen": 0.3}, "what": "one periodic stack of amorphous La₀.₅Ta₀.₅O₁.₂₂N₀.₅₂ and GaN(0001), with two interfaces", "formula": "Ga120La19Ta19H18N142O52", "method": "Quenched from the melt with the learned potential PET-MAD, and partly relaxed in r²SCAN with the channel's inner planes held. The barriers use this stack's line-up, HSE06 edges for the channel, and dielectric-dependent PBE0 edges for the vibrating glass. The channel is two mirrored halves, whose backs are capped with hydrogen and face each other across a gap.", "check_against_measurements": {"summary": "Barriers for holes were compared with 18 photoemission values from three groups, mostly of simple oxides on GaN. A change of insulator within one group's values was 0.63 eV off, against 1.03 eV for predicting no change, but among the metal oxides alone it was hardly better than predicting no change. Barriers for electrons failed the same check (1.6 eV off, no better than no change), and oxynitrides, the interface's own dipole and the other properties are unchecked.", "properties": {"barrier for holes": {"bar": "missed, with an error in a change of 0.63 eV, where 0.5 was allowed and predicting no change gives 1.03", "least_change_taken_as_resolved": "0.65 eV"}}, "failed": {"barrier for electrons": "an error in a change of 1.63 eV, against a bar of 0.50 and 1.60 for predicting no change"}}, "known_limit": "Against 12 measured cases on GaN and SiC, ten of this method's conduction edges were within about 0.8 eV, as often high as low. MgO's was about 3 eV too low, and that of an oxide of Al and Ti 1.5 eV too high. So a change in the barrier for electrons between insulators was no better than predicting none.", "caveats": ["By our own rule, a cell is partly crystallised if its cations' strongest Bragg peak is over half a perfect crystal's. Glassy ones have 0.15 to 0.4 of it, and some lie between.", "The hybrid's gaps of these glasses can miss those of real films by about 2 eV either way. Silica's is 9.9 eV against a measured 8.9 (Afanas'ev and Stesmans, 2000), and MgO's barriers on GaN are 2.3 eV for holes and 0.1 for electrons, against a measured 1.2 and 2.8 (Supardan and colleagues, 2019)."], "against_photoemission": "This very pair wasn't compared. In the check's La₂O₃ on GaN, the barrier for holes is 0.97 eV below one group's measured value. In the check's Ta₂O₅ on GaN, the insulator's conduction edge over the channel's valence edge is 0.78 eV above one group's measured value, and the barrier for holes is 0.44 eV above one group's measured value. Nitrogen moves the valence edge, and this design may miss by another amount.", "quench_ps": 13.8, "partly_crystallised": false, "strongest_bragg_peak_of_the_cations": 0.245, "barriers_ev": {"electrons": 1.165, "holes": -0.071}, "r2scan_gap_at_one_k_point_ev": 1.348, "largest_force_left_ev_angstrom": 0.159, "structure_from_learned_potential": {"lattice_angstrom": [[9.567, 5.524, 0.0], [-9.567, 5.524, 0.0], [0.0, 0.0, 47.987]], "sites_fractional": [["Ga", 0.9998, 0.5014, 0.5844], ["Ga", 0.1608, 0.8318, 0.5866], ["Ga", 0.9942, 0.9962, 0.5852], ["Ga", 0.1648, 0.3337, 0.5868], ["Ga", 0.3355, 0.6718, 0.5832], ["Ga", 0.3287, 0.1623, 0.5871], ["Ga", 0.4937, 0.4938, 0.5855], ["Ga", 0.6622, 0.8275, 0.5808], ["Ga", 0.4935, 0.9999, 0.5862], ["Ga", 0.6653, 0.3334, 0.5765], ["Ga", 0.8286, 0.6625, 0.588], ["Ga", 0.8336, 0.166, 0.5832], ["N", 0.166, 0.6701, 0.5711], ["N", 0.329, 0.9984, 0.5721], ["N", 0.1636, 0.1662, 0.5725], ["N", 0.3307, 0.4997, 0.5714], ["N", 0.4996, 0.8379, 0.5704], ["N", 0.4945, 0.3272, 0.5711], ["N", 0.6624, 0.6592, 0.5716], ["N", 0.8307, 0.9978, 0.5707], ["N", 0.6649, 0.165, 0.5711], ["N", 0.8325, 0.501, 0.5711], ["N", 0.9917, 0.8278, 0.5722], ["N", 0.9986, 0.3322, 0.5715], ["Ga", 0.1671, 0.6683, 0.5307], ["Ga", 0.3323, 0.9996, 0.5313], ["Ga", 0.1663, 0.1669, 0.5315], ["Ga", 0.3325, 0.4997, 0.5309], ["Ga", 0.4992, 0.8339, 0.53], ["Ga", 0.4966, 0.3322, 0.5299], ["Ga", 0.6666, 0.6646, 0.5307], ["Ga", 0.8342, 0.9999, 0.53], ["Ga", 0.6661, 0.1642, 0.5297], ["Ga", 0.8357, 0.5028, 0.5299], ["Ga", 0.999, 0.8324, 0.5314], ["Ga", 0.0009, 0.3336, 0.5307], ["N", 0.0, 0.5, 0.5172], ["N", 0.1667, 0.8333, 0.5172], ["N", 0.0, 0.0, 0.5172], ["N", 0.1667, 0.3333, 0.5172], ["N", 0.3333, 0.6667, 0.5172], ["N", 0.3333, 0.1667, 0.5172], ["N", 0.5, 0.5, 0.5172], ["N", 0.6667, 0.8333, 0.5172], ["N", 0.5, 0.0, 0.5172], ["N", 0.6667, 0.3333, 0.5172], ["N", 0.8333, 0.6667, 0.5172], ["N", 0.8333, 0.1667, 0.5172], ["Ga", 0.0, 0.5, 0.4764], ["Ga", 0.1667, 0.8333, 0.4764], ["Ga", 0.0, 0.0, 0.4764], ["Ga", 0.1667, 0.3333, 0.4764], ["Ga", 0.3333, 0.6667, 0.4764], ["Ga", 0.3333, 0.1667, 0.4764], ["Ga", 0.5, 0.5, 0.4764], ["Ga", 0.6667, 0.8333, 0.4764], ["Ga", 0.5, 0.0, 0.4764], ["Ga", 0.6667, 0.3333, 0.4764], ["Ga", 0.8333, 0.6667, 0.4764], ["Ga", 0.8333, 0.1667, 0.4764], ["N", 0.1667, 0.6667, 0.4631], ["N", 0.3333, 1.0, 0.4631], ["N", 0.1667, 0.1667, 0.4631], ["N", 0.3333, 0.5, 0.4631], ["N", 0.5, 0.8333, 0.4631], ["N", 0.5, 0.3333, 0.4631], ["N", 0.6667, 0.6667, 0.4631], ["N", 0.8333, 1.0, 0.4631], ["N", 0.6667, 0.1667, 0.4631], ["N", 0.8333, 0.5, 0.4631], ["N", 0.0, 0.8333, 0.4631], ["N", 1.0, 0.3333, 0.4631], ["Ga", 0.1667, 0.6667, 0.4223], ["Ga", 0.3333, 1.0, 0.4223], ["Ga", 0.1667, 0.1667, 0.4223], ["Ga", 0.3333, 0.5, 0.4223], ["Ga", 0.5, 0.8333, 0.4223], ["Ga", 0.5, 0.3333, 0.4223], ["Ga", 0.6667, 0.6667, 0.4223], ["Ga", 0.8333, 1.0, 0.4223], ["Ga", 0.6667, 0.1667, 0.4223], ["Ga", 0.8333, 0.5, 0.4223], ["Ga", 0.0, 0.8333, 0.4223], ["Ga", 1.0, 0.3333, 0.4223], ["N", 0.0, 0.5, 0.409], ["N", 0.1667, 0.8333, 0.409], ["N", 0.0, 0.0, 0.409], ["N", 0.1667, 0.3333, 0.409], ["N", 0.3333, 0.6667, 0.409], ["N", 0.3333, 0.1667, 0.409], ["N", 0.5, 0.5, 0.409], ["N", 0.6667, 0.8333, 0.409], ["N", 0.5, 0.0, 0.409], ["N", 0.6667, 0.3333, 0.409], ["N", 0.8333, 0.6667, 0.409], ["N", 0.8333, 0.1667, 0.409], ["Ga", 0.0, 0.5, 0.3682], ["Ga", 0.1667, 0.8333, 0.3682], ["Ga", 0.0, 0.0, 0.3682], ["Ga", 0.1667, 0.3333, 0.3682], ["Ga", 0.3333, 0.6667, 0.3682], ["Ga", 0.3333, 0.1667, 0.3682], ["Ga", 0.5, 0.5, 0.3682], ["Ga", 0.6667, 0.8333, 0.3682], ["Ga", 0.5, 0.0, 0.3682], ["Ga", 0.6667, 0.3333, 0.3682], ["Ga", 0.8333, 0.6667, 0.3682], ["Ga", 0.8333, 0.1667, 0.3682], ["N", 0.1667, 0.6667, 0.3549], ["N", 0.3333, 1.0, 0.3549], ["N", 0.1667, 0.1667, 0.3549], ["N", 0.3333, 0.5, 0.3549], ["N", 0.5, 0.8333, 0.3549], ["N", 0.5, 0.3333, 0.3549], ["N", 0.6667, 0.6667, 0.3549], ["N", 0.8333, 1.0, 0.3549], ["N", 0.6667, 0.1667, 0.3549], ["N", 0.8333, 0.5, 0.3549], ["N", 0.0, 0.8333, 0.3549], ["N", 1.0, 0.3333, 0.3549], ["H", 0.3333, 1.0, 0.3336], ["H", 0.1667, 0.1667, 0.3336], ["H", 0.3333, 0.5, 0.3336], ["H", 0.5, 0.8333, 0.3336], ["H", 0.6667, 0.6667, 0.3336], ["H", 0.6667, 0.1667, 0.3336], ["H", 0.8333, 0.5, 0.3336], ["H", 0.0, 0.8333, 0.3336], ["H", 1.0, 0.3333, 0.3336], ["Ga", 0.9944, 0.4996, 0.9999], ["Ga", 0.1634, 0.8321, 0.0104], ["Ga", 0.0055, 0.9982, 0.0004], ["Ga", 0.1615, 0.3341, 0.9989], ["Ga", 0.3358, 0.6657, 0.0071], ["Ga", 0.3321, 0.1659, 0.9996], ["Ga", 0.5016, 0.5015, 0.9989], ["Ga", 0.6733, 0.8374, 0.9971], ["Ga", 0.4856, 0.9886, 0.9989], ["Ga", 0.6633, 0.335, 0.9997], ["Ga", 0.828, 0.665, 0.0021], ["Ga", 0.835, 0.1678, 0.9984], ["N", 0.1668, 0.6647, 0.0138], ["N", 0.33, 0.9999, 0.0151], ["N", 0.1675, 0.1704, 0.0128], ["N", 0.3311, 0.4968, 0.0132], ["N", 0.5034, 0.8328, 0.0129], ["N", 0.4963, 0.3334, 0.0134], ["N", 0.6631, 0.6693, 0.0134], ["N", 0.8377, 0.0021, 0.0123], ["N", 0.6597, 0.1599, 0.011], ["N", 0.8314, 0.4996, 0.0147], ["N", 0.9959, 0.8295, 0.0156], ["N", 0.9972, 0.335, 0.0137], ["Ga", 0.1652, 0.6637, 0.0561], ["Ga", 0.3361, 0.0033, 0.0557], ["Ga", 0.1671, 0.1675, 0.0537], ["Ga", 0.3332, 0.4969, 0.0546], ["Ga", 0.5033, 0.8356, 0.0545], ["Ga", 0.5001, 0.3338, 0.0539], ["Ga", 0.6654, 0.6671, 0.0539], ["Ga", 0.8337, 0.0006, 0.0534], ["Ga", 0.6668, 0.1666, 0.053], ["Ga", 0.8328, 0.4995, 0.0546], ["Ga", 0.9967, 0.8331, 0.0561], ["Ga", 0.9994, 0.3327, 0.054], ["N", 0.0, 0.5, 0.0675], ["N", 0.1667, 0.8333, 0.0675], ["N", 0.0, 0.0, 0.0675], ["N", 0.1667, 0.3333, 0.0675], ["N", 0.3333, 0.6667, 0.0675], ["N", 0.3333, 0.1667, 0.0675], ["N", 0.5, 0.5, 0.0675], ["N", 0.6667, 0.8333, 0.0675], ["N", 0.5, 0.0, 0.0675], ["N", 0.6667, 0.3333, 0.0675], ["N", 0.8333, 0.6667, 0.0675], ["N", 0.8333, 0.1667, 0.0675], ["Ga", 0.0, 0.5, 0.1082], ["Ga", 0.1667, 0.8333, 0.1082], ["Ga", 0.0, 0.0, 0.1082], ["Ga", 0.1667, 0.3333, 0.1082], ["Ga", 0.3333, 0.6667, 0.1082], ["Ga", 0.3333, 0.1667, 0.1082], ["Ga", 0.5, 0.5, 0.1082], ["Ga", 0.6667, 0.8333, 0.1082], ["Ga", 0.5, 0.0, 0.1082], ["Ga", 0.6667, 0.3333, 0.1082], ["Ga", 0.8333, 0.6667, 0.1082], ["Ga", 0.8333, 0.1667, 0.1082], ["N", 0.1667, 0.6667, 0.1216], ["N", 0.3333, 1.0, 0.1216], ["N", 0.1667, 0.1667, 0.1216], ["N", 0.3333, 0.5, 0.1216], ["N", 0.5, 0.8333, 0.1216], ["N", 0.5, 0.3333, 0.1216], ["N", 0.6667, 0.6667, 0.1216], ["N", 0.8333, 1.0, 0.1216], ["N", 0.6667, 0.1667, 0.1216], ["N", 0.8333, 0.5, 0.1216], ["N", 0.0, 0.8333, 0.1216], ["N", 1.0, 0.3333, 0.1216], ["Ga", 0.1667, 0.6667, 0.1624], ["Ga", 0.3333, 1.0, 0.1624], ["Ga", 0.1667, 0.1667, 0.1624], ["Ga", 0.3333, 0.5, 0.1624], ["Ga", 0.5, 0.8333, 0.1624], ["Ga", 0.5, 0.3333, 0.1624], ["Ga", 0.6667, 0.6667, 0.1624], ["Ga", 0.8333, 1.0, 0.1624], ["Ga", 0.6667, 0.1667, 0.1624], ["Ga", 0.8333, 0.5, 0.1624], ["Ga", 0.0, 0.8333, 0.1624], ["Ga", 1.0, 0.3333, 0.1624], ["N", 0.0, 0.5, 0.1757], ["N", 0.1667, 0.8333, 0.1757], ["N", 0.0, 0.0, 0.1757], ["N", 0.1667, 0.3333, 0.1757], ["N", 0.3333, 0.6667, 0.1757], ["N", 0.3333, 0.1667, 0.1757], ["N", 0.5, 0.5, 0.1757], ["N", 0.6667, 0.8333, 0.1757], ["N", 0.5, 0.0, 0.1757], ["N", 0.6667, 0.3333, 0.1757], ["N", 0.8333, 0.6667, 0.1757], ["N", 0.8333, 0.1667, 0.1757], ["Ga", 0.0, 0.5, 0.2165], ["Ga", 0.1667, 0.8333, 0.2165], ["Ga", 0.0, 0.0, 0.2165], ["Ga", 0.1667, 0.3333, 0.2165], ["Ga", 0.3333, 0.6667, 0.2165], ["Ga", 0.3333, 0.1667, 0.2165], ["Ga", 0.5, 0.5, 0.2165], ["Ga", 0.6667, 0.8333, 0.2165], ["Ga", 0.5, 0.0, 0.2165], ["Ga", 0.6667, 0.3333, 0.2165], ["Ga", 0.8333, 0.6667, 0.2165], ["Ga", 0.8333, 0.1667, 0.2165], ["N", 0.1667, 0.6667, 0.2298], ["N", 0.3333, 1.0, 0.2298], ["N", 0.1667, 0.1667, 0.2298], ["N", 0.3333, 0.5, 0.2298], ["N", 0.5, 0.8333, 0.2298], ["N", 0.5, 0.3333, 0.2298], ["N", 0.6667, 0.6667, 0.2298], ["N", 0.8333, 1.0, 0.2298], ["N", 0.6667, 0.1667, 0.2298], ["N", 0.8333, 0.5, 0.2298], ["N", 0.0, 0.8333, 0.2298], ["N", 1.0, 0.3333, 0.2298], ["H", 0.3333, 1.0, 0.2511], ["H", 0.1667, 0.1667, 0.2511], ["H", 0.3333, 0.5, 0.2511], ["H", 0.5, 0.8333, 0.2511], ["H", 0.6667, 0.6667, 0.2511], ["H", 0.6667, 0.1667, 0.2511], ["H", 0.8333, 0.5, 0.2511], ["H", 0.0, 0.8333, 0.2511], ["H", 1.0, 0.3333, 0.2511], ["O", 0.4854, 0.3476, 0.7373], ["N", 0.3621, 0.4935, 0.678], ["O", 0.1889, 0.2302, 0.8064], ["O", 0.986, 0.9946, 0.6242], ["O", 0.0556, 0.3752, 0.8489], ["N", 0.0597, 0.8269, 0.8619], ["Ta", 0.3221, 0.3263, 0.6481], ["La", 0.4034, 0.3166, 0.9317], ["N", 0.1655, 0.3524, 0.6275], ["O", 0.35, 0.6749, 0.8085], ["O", 0.165, 0.914, 0.6781], ["N", 0.672, 0.3629, 0.9613], ["La", 0.2054, 0.906, 0.9381], ["O", 0.7947, 0.7598, 0.8518], ["N", 0.9954, 0.519, 0.9604], ["N", 0.1163, 0.5223, 0.6763], ["O", 0.8263, 0.6711, 0.9642], ["La", 0.9268, 0.0188, 0.9328], ["O", 0.5348, 0.5361, 0.811], ["Ta", 0.6259, 0.9098, 0.7152], ["O", 0.9642, 0.2096, 0.7127], ["O", 0.1966, 0.7274, 0.7167], ["O", 0.6803, 0.8456, 0.8067], ["La", 0.2426, 0.7702, 0.8447], ["Ta", 0.8738, 0.7025, 0.8834], ["La", 0.9031, 0.737, 0.8136], ["O", 0.6935, 0.8608, 0.959], ["Ta", 0.8376, 0.4774, 0.7689], ["N", 0.3109, 0.1547, 0.6271], ["N", 0.8382, 0.5326, 0.8629], ["La", 0.4209, 0.2988, 0.8205], ["O", 0.3654, 0.4883, 0.9066], ["O", 0.772, 0.3204, 0.6662], ["O", 0.8793, 0.1314, 0.8222], ["N", 0.8359, 0.3726, 0.9148], ["O", 0.4703, 0.9479, 0.8441], ["O", 0.9649, 0.2512, 0.77], ["O", 0.9303, 0.5469, 0.805], ["O", 0.1653, 0.0633, 0.9115], ["Ta", 0.9925, 0.3605, 0.9414], ["Ta", 0.5008, 0.0624, 0.8753], ["La", 0.8327, 0.3383, 0.8285], ["O", 0.7294, 0.5969, 0.6884], ["O", 0.3354, 0.1408, 0.962], ["Ta", 0.1591, 0.0188, 0.8725], ["O", 0.9845, 0.7238, 0.9163], ["La", 0.8455, 0.0105, 0.7716], ["O", 0.7468, 0.8552, 0.7302], ["O", 0.3258, 0.1101, 0.8523], ["O", 0.7878, 0.6149, 0.7639], ["N", 0.0169, 0.5137, 0.6229], ["La", 0.6185, 0.5797, 0.7272], ["Ta", 0.7137, 0.3895, 0.8892], ["N", 0.6755, 0.9832, 0.6764], ["Ta", 0.997, 0.3518, 0.7381], ["La", 0.9034, 0.5532, 0.6622], ["O", 0.147, 0.3538, 0.9608], ["La", 0.5468, 0.1779, 0.7505], ["O", 0.8189, 0.135, 0.6224], ["O", 0.0697, 0.3267, 0.9069], ["O", 0.5282, 0.7198, 0.8577], ["N", 0.4703, 0.453, 0.6237], ["N", 0.6968, 0.5322, 0.9101], ["Ta", 0.2818, 0.576, 0.7003], ["O", 0.4915, 0.5132, 0.961], ["La", 0.6246, 0.132, 0.9399], ["O", 0.6497, 0.821, 0.6202], ["Ta", 0.6549, 0.9787, 0.6366], ["N", 0.165, 0.0038, 0.7349], ["Ta", 0.2487, 0.9158, 0.7124], ["O", 0.4391, 0.0446, 0.7047], ["N", 0.6317, 0.0322, 0.8943], ["O", 0.357, 0.1349, 0.7856], ["O", 0.3426, 0.6838, 0.6222], ["O", 0.8013, 0.6302, 0.626], ["La", 0.5878, 0.684, 0.9262], ["N", 0.2062, 0.4537, 0.7319], ["O", 0.3325, 0.9258, 0.7548], ["O", 0.2736, 0.354, 0.8555], ["O", 0.8177, 0.36, 0.7353], ["N", 0.1454, 0.1625, 0.6697], ["Ta", 0.1815, 0.5317, 0.6379], ["N", 0.8559, 0.1894, 0.9582], ["La", 0.75, 0.9436, 0.8594], ["Ta", 0.072, 0.2209, 0.8348], ["O", 0.3194, 0.9424, 0.8935], ["O", 0.8019, 0.8315, 0.9028], ["O", 0.0369, 0.5285, 0.7596], ["O", 0.6546, 0.0303, 0.7453], ["O", 0.4283, 0.9438, 0.9623], ["Ta", 0.2167, 0.446, 0.882], ["N", 0.0264, 0.0788, 0.8625], ["O", 0.1594, 0.8154, 0.7969], ["O", 0.6272, 0.2506, 0.8563], ["O", 0.0384, 0.9714, 0.9641], ["N", 0.5169, 0.0176, 0.6255], ["Ta", 0.5187, 0.6889, 0.8204], ["O", 0.2333, 0.6181, 0.8781], ["N", 0.4551, 0.7393, 0.7185], ["O", 0.4289, 0.2974, 0.6787], ["N", 0.6929, 0.3223, 0.7881], ["La", 0.9624, 0.2229, 0.6636], ["Ta", 0.1409, 0.0092, 0.6444], ["La", 0.2582, 0.2513, 0.7145], ["O", 0.1439, 0.858, 0.6239], ["La", 0.5402, 0.1851, 0.6631], ["O", 0.0132, 0.9463, 0.787], ["Ta", 0.821, 0.5211, 0.9436], ["La", 0.6226, 0.6372, 0.6506], ["O", 0.5255, 0.2243, 0.9051], ["Ta", 0.1958, 0.9755, 0.7741], ["La", 0.2656, 0.6944, 0.7632]]}, "structure_after_r2scan": {"lattice_angstrom": [[9.567, 5.524, 0.0], [-9.567, 5.524, 0.0], [0.0, 0.0, 47.987]], "sites_fractional": [["Ga", 0.0019, 0.5013, 0.5852], ["Ga", 0.1615, 0.8317, 0.5867], ["Ga", 0.9967, 0.9974, 0.5861], ["Ga", 0.1658, 0.3333, 0.5869], ["Ga", 0.3346, 0.6697, 0.5841], ["Ga", 0.3307, 0.1631, 0.5858], ["Ga", 0.4957, 0.4953, 0.585], ["Ga", 0.6638, 0.8275, 0.5809], ["Ga", 0.4948, 0.9978, 0.5863], ["Ga", 0.6663, 0.3332, 0.5777], ["Ga", 0.8297, 0.6628, 0.5883], ["Ga", 0.8351, 0.1662, 0.5835], ["N", 0.1669, 0.6702, 0.5712], ["N", 0.3306, 0.9975, 0.5719], ["N", 0.1645, 0.1661, 0.5722], ["N", 0.3309, 0.4993, 0.5712], ["N", 0.4995, 0.8353, 0.5705], ["N", 0.4967, 0.328, 0.5706], ["N", 0.6647, 0.6604, 0.5712], ["N", 0.8326, 0.998, 0.5708], ["N", 0.6662, 0.165, 0.5713], ["N", 0.834, 0.5007, 0.5715], ["N", 0.9932, 0.8292, 0.5724], ["N", 0.9997, 0.3323, 0.5715], ["Ga", 0.1673, 0.6683, 0.531], ["Ga", 0.3325, 0.9992, 0.5314], ["Ga", 0.166, 0.1669, 0.5315], ["Ga", 0.3324, 0.4997, 0.531], ["Ga", 0.4989, 0.8334, 0.5303], ["Ga", 0.4975, 0.3324, 0.5299], ["Ga", 0.667, 0.6649, 0.5308], ["Ga", 0.8346, 0.9999, 0.5304], ["Ga", 0.6663, 0.1645, 0.5301], ["Ga", 0.8357, 0.5027, 0.5304], ["Ga", 0.999, 0.8327, 0.5317], ["Ga", 0.0011, 0.3338, 0.531], ["N", 0.0, 0.5, 0.5172], ["N", 0.1667, 0.8333, 0.5172], ["N", 0.0, 0.0, 0.5172], ["N", 0.1667, 0.3333, 0.5172], ["N", 0.3333, 0.6667, 0.5172], ["N", 0.3333, 0.1667, 0.5172], ["N", 0.5, 0.5, 0.5172], ["N", 0.6667, 0.8333, 0.5172], ["N", 0.5, 0.0, 0.5172], ["N", 0.6667, 0.3333, 0.5172], ["N", 0.8333, 0.6667, 0.5172], ["N", 0.8333, 0.1667, 0.5172], ["Ga", 0.0, 0.5, 0.4764], ["Ga", 0.1667, 0.8333, 0.4764], ["Ga", 0.0, 0.0, 0.4764], ["Ga", 0.1667, 0.3333, 0.4764], ["Ga", 0.3333, 0.6667, 0.4764], ["Ga", 0.3333, 0.1667, 0.4764], ["Ga", 0.5, 0.5, 0.4764], ["Ga", 0.6667, 0.8333, 0.4764], ["Ga", 0.5, 0.0, 0.4764], ["Ga", 0.6667, 0.3333, 0.4764], ["Ga", 0.8333, 0.6667, 0.4764], ["Ga", 0.8333, 0.1667, 0.4764], ["N", 0.1667, 0.6667, 0.4631], ["N", 0.3333, 1.0, 0.4631], ["N", 0.1667, 0.1667, 0.4631], ["N", 0.3333, 0.5, 0.4631], ["N", 0.5, 0.8333, 0.4631], ["N", 0.5, 0.3333, 0.4631], ["N", 0.6667, 0.6667, 0.4631], ["N", 0.8333, 1.0, 0.4631], ["N", 0.6667, 0.1667, 0.4631], ["N", 0.8333, 0.5, 0.4631], ["N", 0.0, 0.8333, 0.4631], ["N", 1.0, 0.3333, 0.4631], ["Ga", 0.1667, 0.6667, 0.4223], ["Ga", 0.3333, 1.0, 0.4223], ["Ga", 0.1667, 0.1667, 0.4223], ["Ga", 0.3333, 0.5, 0.4223], ["Ga", 0.5, 0.8333, 0.4223], ["Ga", 0.5, 0.3333, 0.4223], ["Ga", 0.6667, 0.6667, 0.4223], ["Ga", 0.8333, 1.0, 0.4223], ["Ga", 0.6667, 0.1667, 0.4223], ["Ga", 0.8333, 0.5, 0.4223], ["Ga", 0.0, 0.8333, 0.4223], ["Ga", 1.0, 0.3333, 0.4223], ["N", 0.0, 0.5, 0.409], ["N", 0.1667, 0.8333, 0.409], ["N", 0.0, 0.0, 0.409], ["N", 0.1667, 0.3333, 0.409], ["N", 0.3333, 0.6667, 0.409], ["N", 0.3333, 0.1667, 0.409], ["N", 0.5, 0.5, 0.409], ["N", 0.6667, 0.8333, 0.409], ["N", 0.5, 0.0, 0.409], ["N", 0.6667, 0.3333, 0.409], ["N", 0.8333, 0.6667, 0.409], ["N", 0.8333, 0.1667, 0.409], ["Ga", 0.0, 0.5, 0.3682], ["Ga", 0.1667, 0.8333, 0.3682], ["Ga", 0.0, 0.0, 0.3682], ["Ga", 0.1667, 0.3333, 0.3682], ["Ga", 0.3333, 0.6667, 0.3682], ["Ga", 0.3333, 0.1667, 0.3682], ["Ga", 0.5, 0.5, 0.3682], ["Ga", 0.6667, 0.8333, 0.3682], ["Ga", 0.5, 0.0, 0.3682], ["Ga", 0.6667, 0.3333, 0.3682], ["Ga", 0.8333, 0.6667, 0.3682], ["Ga", 0.8333, 0.1667, 0.3682], ["N", 0.1667, 0.6667, 0.3549], ["N", 0.3333, 1.0, 0.3549], ["N", 0.1667, 0.1667, 0.3549], ["N", 0.3333, 0.5, 0.3549], ["N", 0.5, 0.8333, 0.3549], ["N", 0.5, 0.3333, 0.3549], ["N", 0.6667, 0.6667, 0.3549], ["N", 0.8333, 1.0, 0.3549], ["N", 0.6667, 0.1667, 0.3549], ["N", 0.8333, 0.5, 0.3549], ["N", 0.0, 0.8333, 0.3549], ["N", 1.0, 0.3333, 0.3549], ["H", 0.3333, 1.0, 0.3336], ["H", 0.1667, 0.1667, 0.3336], ["H", 0.3333, 0.5, 0.3336], ["H", 0.5, 0.8333, 0.3336], ["H", 0.6667, 0.6667, 0.3336], ["H", 0.6667, 0.1667, 0.3336], ["H", 0.8333, 0.5, 0.3336], ["H", 0.0, 0.8333, 0.3336], ["H", 1.0, 0.3333, 0.3336], ["Ga", 0.9979, 0.5005, 0.0001], ["Ga", 0.166, 0.8343, 0.0094], ["Ga", 0.0076, 0.0007, 0.9985], ["Ga", 0.1684, 0.3389, 0.999], ["Ga", 0.3385, 0.6676, 0.0064], ["Ga", 0.3348, 0.1683, 0.9989], ["Ga", 0.5059, 0.5044, 0.9987], ["Ga", 0.6743, 0.8405, 0.9967], ["Ga", 0.4906, 0.9926, 0.9982], ["Ga", 0.6671, 0.3364, 0.9981], ["Ga", 0.8302, 0.6671, 0.001], ["Ga", 0.8435, 0.1703, 0.9975], ["N", 0.1697, 0.6671, 0.014], ["N", 0.3332, 0.0017, 0.0146], ["N", 0.1697, 0.1717, 0.0125], ["N", 0.3371, 0.501, 0.0137], ["N", 0.5047, 0.8354, 0.0131], ["N", 0.5009, 0.3352, 0.013], ["N", 0.6674, 0.6731, 0.0133], ["N", 0.8409, 0.0033, 0.0121], ["N", 0.6659, 0.1624, 0.0104], ["N", 0.8338, 0.5018, 0.0142], ["N", 0.9984, 0.832, 0.0147], ["N", 0.0018, 0.337, 0.0139], ["Ga", 0.1656, 0.6642, 0.0558], ["Ga", 0.3364, 0.0034, 0.0552], ["Ga", 0.1671, 0.1675, 0.0532], ["Ga", 0.3339, 0.4976, 0.0545], ["Ga", 0.5034, 0.8358, 0.0542], ["Ga", 0.5007, 0.334, 0.0534], ["Ga", 0.666, 0.6677, 0.0536], ["Ga", 0.8343, 0.0008, 0.0529], ["Ga", 0.6677, 0.167, 0.0523], ["Ga", 0.8325, 0.4996, 0.0541], ["Ga", 0.9967, 0.8333, 0.0553], ["Ga", 0.9997, 0.3327, 0.0539], ["N", 0.0, 0.5, 0.0675], ["N", 0.1667, 0.8333, 0.0675], ["N", 0.0, 0.0, 0.0675], ["N", 0.1667, 0.3333, 0.0675], ["N", 0.3333, 0.6667, 0.0675], ["N", 0.3333, 0.1667, 0.0675], ["N", 0.5, 0.5, 0.0675], ["N", 0.6667, 0.8333, 0.0675], ["N", 0.5, 0.0, 0.0675], ["N", 0.6667, 0.3333, 0.0675], ["N", 0.8333, 0.6667, 0.0675], ["N", 0.8333, 0.1667, 0.0675], ["Ga", 0.0, 0.5, 0.1082], ["Ga", 0.1667, 0.8333, 0.1082], ["Ga", 0.0, 0.0, 0.1082], ["Ga", 0.1667, 0.3333, 0.1082], ["Ga", 0.3333, 0.6667, 0.1082], ["Ga", 0.3333, 0.1667, 0.1082], ["Ga", 0.5, 0.5, 0.1082], ["Ga", 0.6667, 0.8333, 0.1082], ["Ga", 0.5, 0.0, 0.1082], ["Ga", 0.6667, 0.3333, 0.1082], ["Ga", 0.8333, 0.6667, 0.1082], ["Ga", 0.8333, 0.1667, 0.1082], ["N", 0.1667, 0.6667, 0.1216], ["N", 0.3333, 1.0, 0.1216], ["N", 0.1667, 0.1667, 0.1216], ["N", 0.3333, 0.5, 0.1216], ["N", 0.5, 0.8333, 0.1216], ["N", 0.5, 0.3333, 0.1216], ["N", 0.6667, 0.6667, 0.1216], ["N", 0.8333, 1.0, 0.1216], ["N", 0.6667, 0.1667, 0.1216], ["N", 0.8333, 0.5, 0.1216], ["N", 0.0, 0.8333, 0.1216], ["N", 1.0, 0.3333, 0.1216], ["Ga", 0.1667, 0.6667, 0.1624], ["Ga", 0.3333, 1.0, 0.1624], ["Ga", 0.1667, 0.1667, 0.1624], ["Ga", 0.3333, 0.5, 0.1624], ["Ga", 0.5, 0.8333, 0.1624], ["Ga", 0.5, 0.3333, 0.1624], ["Ga", 0.6667, 0.6667, 0.1624], ["Ga", 0.8333, 1.0, 0.1624], ["Ga", 0.6667, 0.1667, 0.1624], ["Ga", 0.8333, 0.5, 0.1624], ["Ga", 0.0, 0.8333, 0.1624], ["Ga", 1.0, 0.3333, 0.1624], ["N", 0.0, 0.5, 0.1757], ["N", 0.1667, 0.8333, 0.1757], ["N", 0.0, 0.0, 0.1757], ["N", 0.1667, 0.3333, 0.1757], ["N", 0.3333, 0.6667, 0.1757], ["N", 0.3333, 0.1667, 0.1757], ["N", 0.5, 0.5, 0.1757], ["N", 0.6667, 0.8333, 0.1757], ["N", 0.5, 0.0, 0.1757], ["N", 0.6667, 0.3333, 0.1757], ["N", 0.8333, 0.6667, 0.1757], ["N", 0.8333, 0.1667, 0.1757], ["Ga", 0.0, 0.5, 0.2165], ["Ga", 0.1667, 0.8333, 0.2165], ["Ga", 0.0, 0.0, 0.2165], ["Ga", 0.1667, 0.3333, 0.2165], ["Ga", 0.3333, 0.6667, 0.2165], ["Ga", 0.3333, 0.1667, 0.2165], ["Ga", 0.5, 0.5, 0.2165], ["Ga", 0.6667, 0.8333, 0.2165], ["Ga", 0.5, 0.0, 0.2165], ["Ga", 0.6667, 0.3333, 0.2165], ["Ga", 0.8333, 0.6667, 0.2165], ["Ga", 0.8333, 0.1667, 0.2165], ["N", 0.1667, 0.6667, 0.2298], ["N", 0.3333, 1.0, 0.2298], ["N", 0.1667, 0.1667, 0.2298], ["N", 0.3333, 0.5, 0.2298], ["N", 0.5, 0.8333, 0.2298], ["N", 0.5, 0.3333, 0.2298], ["N", 0.6667, 0.6667, 0.2298], ["N", 0.8333, 1.0, 0.2298], ["N", 0.6667, 0.1667, 0.2298], ["N", 0.8333, 0.5, 0.2298], ["N", 0.0, 0.8333, 0.2298], ["N", 1.0, 0.3333, 0.2298], ["H", 0.3333, 1.0, 0.2511], ["H", 0.1667, 0.1667, 0.2511], ["H", 0.3333, 0.5, 0.2511], ["H", 0.5, 0.8333, 0.2511], ["H", 0.6667, 0.6667, 0.2511], ["H", 0.6667, 0.1667, 0.2511], ["H", 0.8333, 0.5, 0.2511], ["H", 0.0, 0.8333, 0.2511], ["H", 1.0, 0.3333, 0.2511], ["O", 0.5084, 0.3603, 0.7362], ["N", 0.3599, 0.5013, 0.6742], ["O", 0.2256, 0.2513, 0.8055], ["O", 0.9996, 0.0044, 0.6251], ["O", 0.0915, 0.3834, 0.8492], ["N", 0.0956, 0.8324, 0.8623], ["Ta", 0.3334, 0.337, 0.6471], ["La", 0.4475, 0.3253, 0.9314], ["N", 0.169, 0.3489, 0.6272], ["O", 0.3795, 0.6864, 0.8071], ["O", 0.247, 0.9607, 0.6757], ["N", 0.6839, 0.3605, 0.9595], ["La", 0.2311, 0.912, 0.9358], ["O", 0.8278, 0.7603, 0.8511], ["N", 0.0074, 0.5234, 0.9611], ["N", 0.111, 0.5141, 0.6781], ["O", 0.8252, 0.6683, 0.9629], ["La", 0.974, 0.0475, 0.9263], ["O", 0.557, 0.5422, 0.8078], ["Ta", 0.6405, 0.9153, 0.7157], ["O", 0.9628, 0.2037, 0.7143], ["O", 0.2364, 0.7383, 0.7126], ["O", 0.7138, 0.8542, 0.8051], ["La", 0.2811, 0.7774, 0.8446], ["Ta", 0.9119, 0.7092, 0.882], ["La", 0.9432, 0.7524, 0.8119], ["O", 0.6825, 0.8658, 0.959], ["Ta", 0.8591, 0.4874, 0.7687], ["N", 0.3192, 0.1614, 0.6255], ["N", 0.8781, 0.5384, 0.8627], ["La", 0.463, 0.3082, 0.819], ["O", 0.4015, 0.495, 0.9066], ["O", 0.754, 0.3163, 0.6626], ["O", 0.9147, 0.1425, 0.8215], ["N", 0.868, 0.3797, 0.9149], ["O", 0.5118, 0.9575, 0.8423], ["O", 0.9774, 0.2789, 0.7703], ["O", 0.9706, 0.5526, 0.8026], ["O", 0.2021, 0.0762, 0.9096], ["Ta", 0.0131, 0.3697, 0.9413], ["Ta", 0.5388, 0.0708, 0.8734], ["La", 0.8668, 0.3437, 0.8264], ["O", 0.7448, 0.6129, 0.6892], ["O", 0.3437, 0.1464, 0.9617], ["Ta", 0.1964, 0.0273, 0.8708], ["O", 0.0097, 0.7231, 0.9174], ["La", 0.8704, 0.0306, 0.77], ["O", 0.7703, 0.8693, 0.7298], ["O", 0.3602, 0.11, 0.8497], ["O", 0.8174, 0.6309, 0.7657], ["N", 0.0223, 0.5124, 0.6234], ["La", 0.6464, 0.6007, 0.7295], ["Ta", 0.7486, 0.3948, 0.888], ["N", 0.6903, 0.9771, 0.676], ["Ta", 0.0095, 0.3622, 0.7359], ["La", 0.8983, 0.5413, 0.6627], ["O", 0.1709, 0.377, 0.962], ["La", 0.5752, 0.1909, 0.75], ["O", 0.8249, 0.1345, 0.6222], ["O", 0.0995, 0.3293, 0.9082], ["O", 0.561, 0.7251, 0.8555], ["N", 0.4793, 0.4592, 0.6228], ["N", 0.7235, 0.5314, 0.909], ["Ta", 0.2907, 0.582, 0.7002], ["O", 0.5093, 0.5169, 0.9611], ["La", 0.6522, 0.1244, 0.9381], ["O", 0.6563, 0.8214, 0.6199], ["Ta", 0.6618, 0.9785, 0.6368], ["N", 0.2076, 0.0195, 0.7332], ["Ta", 0.2936, 0.9292, 0.7118], ["O", 0.4882, 0.0465, 0.7063], ["N", 0.6749, 0.0454, 0.8921], ["O", 0.3849, 0.1441, 0.7844], ["O", 0.34, 0.6751, 0.6227], ["O", 0.804, 0.6325, 0.626], ["La", 0.6252, 0.6932, 0.927], ["N", 0.219, 0.4546, 0.7309], ["O", 0.3544, 0.9241, 0.754], ["O", 0.3023, 0.3505, 0.8571], ["O", 0.8231, 0.366, 0.7348], ["N", 0.1605, 0.1604, 0.6705], ["Ta", 0.1809, 0.5244, 0.6399], ["N", 0.8818, 0.1951, 0.9579], ["La", 0.7811, 0.947, 0.8573], ["Ta", 0.1087, 0.231, 0.8343], ["O", 0.3585, 0.9493, 0.8919], ["O", 0.839, 0.8423, 0.902], ["O", 0.0511, 0.5509, 0.7521], ["O", 0.6732, 0.0329, 0.7474], ["O", 0.4395, 0.9503, 0.9615], ["Ta", 0.2487, 0.4486, 0.8829], ["N", 0.0589, 0.0767, 0.8601], ["O", 0.1881, 0.826, 0.7972], ["O", 0.6589, 0.2609, 0.8546], ["O", 0.0429, 0.979, 0.9623], ["N", 0.5206, 0.0127, 0.6252], ["Ta", 0.5489, 0.698, 0.818], ["O", 0.269, 0.6222, 0.878], ["N", 0.4802, 0.7341, 0.7188], ["O", 0.4461, 0.3176, 0.6767], ["N", 0.7128, 0.3364, 0.7892], ["La", 0.9734, 0.1958, 0.6639], ["Ta", 0.1603, 0.0166, 0.6442], ["La", 0.2856, 0.2652, 0.7148], ["O", 0.146, 0.8573, 0.6239], ["La", 0.5281, 0.1721, 0.6621], ["O", 0.0437, 0.9584, 0.7843], ["Ta", 0.8379, 0.5242, 0.9432], ["La", 0.6293, 0.6422, 0.652], ["O", 0.5603, 0.2259, 0.9038], ["Ta", 0.2253, 0.9847, 0.7727], ["La", 0.2794, 0.6936, 0.7632]]}, "definitions": "The barrier for holes is the channel's valence edge less the insulator's, and that for electrons is the insulator's conduction edge less the channel's. By our own rule, the glass's valence edge passes over one filled level for every 20 anions, which in oxides usually puts it 0.2 to 0.7 eV under the highest, and with nitrogen can put it further. Its conduction edge passes over up to as many empty levels that are spread over fewer than ten atoms.", "run_times": ["r²SCAN and HSE06 on the channel's crystal (4 atoms): 11 s on 16 vCPUs (Intel Xeon).", "melt, quench and vibrations of the glass with PET-MAD, 6 runs (93 atoms): 2,244 to 2,349 s each on 4 vCPUs (AMD EPYC).", "r²SCAN relaxation of the glass in the DFT code, 6 runs (93 atoms): 164 to 508 s each on 16 vCPUs (AMD EPYC, Intel Xeon).", "levels of the glass in the DFT code, once with HSE06 and twice with dielectric-dependent PBE0, 6 runs (93 atoms): 208 to 1,402 s each on 16 vCPUs (AMD EPYC, Intel Xeon).", "melt and quench of the insulator on the channel with PET-MAD, 10 runs (280 atoms): 1,127 to 1,968 s each on 16 vCPUs (AMD EPYC).", "r²SCAN relaxation of the stack in the DFT code, 10 runs (370 atoms): 509 to 1,517 s each on 16 vCPUs (AMD EPYC, Intel Xeon)."]}